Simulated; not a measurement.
{"formula": "Sr2RuPdN", "space_group": "P4/mmm", "property": "optical response and colour of a metal", "method": {"name": "r²SCAN", "program": "dft", "known_error": "In our tests on 21 metals, its reflectance near 633 nm missed the measured one by 4 percentage points in the median, but by 19 to 28 in copper, TiN and AuAl₂, and in an earlier test by 38 in VN."}, "notes": ["The spectrum is that of independent particles, without local fields or spin–orbit coupling. The free electrons' damping isn't calculated, but taken as 0.1 eV. The transitions between bands are smeared by 0.1 eV, and their lifetimes, which would smooth peaks and dips, are left out.", "A reflectance is a flat surface's at normal incidence, and the colour is that of its mirror reflection in daylight. They and ε are means over polarisations. The film is free-standing and has that mean ε, and the sunlight is AM1.5G. The sphere is far smaller than the wavelength, and a value for a range is a mean over photon energy.", "The lowest plasmon is taken as the first energy at which ε₁ rises through zero with an ε₂ under 2, or under 5 if that zero is sharp. The strongest peak of energy loss can lie far higher. Over 8 eV ε₁ often grazes zero, so the plasmon can be many eV wide, and another zero could have counted. Its energy hasn't been tested against measurement."], "values": {"unscreened_plasma_energy_of_free_electrons_eV": 4.61, "least_unscreened_plasma_energy_over_polarisations_eV": 3.48, "polarisation_of_plasmon_and_onset": "along c", "lowest_plasmon_eV": 8.76, "interband_onset_eV": null, "reflectance_percent": {"450 nm": 48, "550 nm": 48, "633 nm": 52, "650 nm": 53}, "permittivity_at_633_nm": {"ε1": -3.9, "ε2": 7.8}, "interband_ε2": {"0.5 eV": 36, "0.75 eV": 41, "1 eV": 26, "1.25 eV": 18, "1.5 eV": 11, "2 eV": 7.7, "3 eV": 5.9, "5 eV": 2.9}, "plasmonic_quality_−ε1/ε2_at_633_nm": 0.5, "colour_CIELAB": {"L*": 75, "a*": 2, "b*": 1, "C*": 2}, "sunlight_absorbed_by_an_opaque_piece_percent": 40, "daylight_through_a_10_nm_film_percent": 45, "width_of_hyperbolic_range_eV": 0.0, "absorption_of_a_small_sphere_in_water_um2_per_um3": {"400 to 700 nm": 31, "700 to 1350 nm": 8.1}, "mean_interband_ε2_from_800_to_2500_nm": 27}, "structure": {"cell": {"a": 5.339, "c": 3.762}, "sites": [["Sr", "2e", 0, 0.5, 0.5], ["Ru", "1a", 0, 0, 0], ["Pd", "1c", 0.5, 0.5, 0], ["N", "1b", 0, 0, 0.5]], "relaxed_in": "r²SCAN", "starting_structure": "a calculated one from the Alexandria database"}, "ground_state": {"method": "r²SCAN", "program": "dft", "energy_above_hull_meV_per_atom": 118, "magnetic_order": "none"}, "notes_on_the_results": {"notes": ["The free electrons' plasma energy is 4.61 eV (3.5 across c and 6.3 along c). The plasmon is given for light polarised along c, where the crystal conducts best. That polarisation's ε₁ first rises through zero at 4.19 eV, but with an ε₂ of 3.5 that is too damped to count as a plasmon. With such a loss a zero counts only if its width is under a fifth of its energy, and this one's width is 3.44 eV. The lowest zero that is sharp, or has little loss, is the plasmon at 8.76 eV.", "Up to 8 eV, the mean ε₂ of the transitions between bands has local peaks of 44 at 0.7 eV and 3.9 at 6.3 eV. For light polarised along c, the ε₂ of the transitions between bands is already over 1 at 0.3 eV, the lowest energy that is looked at, so no onset is given. A clear window, in which it stays under 1 just above the plasmon, is looked for only where the plasmon lies under 5 eV.", "At 633 nm, by axis, ε is −0.44 + 8.2i across c and −11 + 7.1i along c. Depending on the polarisation, it reflects 40% across c and 74% along c, a contrast of 34 points.", "Between 0.5 and 5 eV, a small sphere of it in water absorbs with its most prominent peak at 3.56 eV, where its cross-section for each volume is 76 μm² per μm³ and ε is −2.2 + 3.5i for the polarisation that absorbs most. The sphere's plasmon needs ε₁ near −3.5 and a small ε₂.", "From 6.38 eV to 7.23 eV, ε₁ is negative for one polarisation and positive for another, and that is the widest of several such stretches. But to count as hyperbolic it has to be larger in size than ε₂ in both, and no such range is 0.05 eV wide. Within that stretch it comes nearest at 6.84 eV, where ε is 0.86 + 3.6i across c and −0.66 + 3.5i along c."]}, "run_times": {"this_property": ["r²SCAN single point with independent-particle optics (5 atoms, 512 k-points, 83 bands, k·p interpolation between the k-points): 46 s on 4 vCPUs (AMD EPYC)."]}}